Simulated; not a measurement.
{"formula": "Sc2TiAuO", "space_group": "P4/mmm", "property": "magnetic moments under pressure", "method": {"name": "r²SCAN, from cells of slightly less and more volume with the shape and atoms relaxed, at 0 K", "program": "dft", "known_error": "In our tests of r²SCAN on three strongly magnetic metals, the net moment's fall with pressure was within 12% of the measured one in two of them, but three times too small in YFe₂, and in 29 crystals whose d ln m/d ln V was 1 or more, another meta-GGA found no magnetic order in half, and typically differed by a factor of two in the rest."}, "notes": ["The values leave out spin–orbit coupling."], "caution": "The crystal's structure or ground state is in some doubt; see the notes after the results.", "structure": {"cell": {"a": 4.331, "c": 4.167}, "sites": [["Sc", "2e", 0, 0.5, 0.5], ["Ti", "1a", 0, 0, 0], ["Au", "1c", 0.5, 0.5, 0], ["O", "1b", 0, 0, 0.5]], "relaxed_in": "r²SCAN", "starting_structure": "a calculated one from the Alexandria database"}, "values": {"log_moment_slope_with_log_volume": 2.24, "hydrostatic_bulk_modulus_GPa": 138}, "ground_state": {"method": "r²SCAN", "program": "dft", "energy_above_hull_meV_per_atom": 63, "magnetic_order": "antiferromagnetic"}, "notes_on_the_results": {"notes": ["With 2% less and more volume (steps of 0.02 in ln V), and the shape and atoms relaxed, in the same magnetic order, the pressure changes by +2.88 and −2.63 GPa, which is a bulk modulus of 138 GPa. Each 1% of volume changes a by 0.34% and c by 0.32%.", "The integral of the spin density's size, which is 0.26 μB per atom, changes by −4.51% when squeezed and by +4.43% when stretched, so d ln m/d ln V is 2.24.", "The remaining notes are on the crystal's structure and ground state.", "Only some starts reach its moments, and DFT often gives such a metal moments that the real one lacks, so this one's may not be real."]}, "run_times": {"this_property": ["r²SCAN relaxation in a fixed cell, 5 runs (10 atoms, 8×8×8 k-mesh, spin-polarised, 1 step): 12 to 26 s each on 16 vCPUs (Intel Xeon), summing to 83 s."]}}